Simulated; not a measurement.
{"formula": "CaCeN2", "space_group": "I4_1/amd", "property": "electric field gradients and quadrupole couplings", "method": {"name": "r²SCAN", "program": "dft", "known_error": "In our tests on 74 crystals, 83 quadrupole couplings of various elements lay typically 10% from the measured ones, and within 25% four times in five, though small ones can be far off."}, "notes": ["The gradients are for atoms at rest. Vzz is the tensor's principal value of largest size. A coupling is the size of eQVzz/h, for the isotope's tabulated quadrupole moment Q (Stone, IAEA, INDC(NDS)-0833, 2021).", "Spin–orbit coupling is left out, which can move the gradients at and beside Ce. In our tests it moved some heavy elements' by next to nothing, and Bi's in Bi₂Se₃ by over half.", "The remaining notes are on the crystal's structure and ground state.", "The gap in r²SCAN is typically 20 to 30% too narrow, by our tests."], "structure": {"origin_choice": 2, "cell": {"a": 4.967, "c": 10.132}, "sites": [["Ca", "4a", 0, 0.75, 0.125], ["Ce", "4b", 0, 0.25, 0.375], ["N", "8e", 0, 0.25, 0.1453]], "relaxed_in": "r²SCAN", "starting_structure": "a calculated one from the Alexandria database"}, "values": {"sites": {"Ca": {"Vzz_1e21_V_per_m2": 3.47, "asymmetry": 0.0, "isotope": "43Ca", "quadrupole_coupling_size_MHz": 3.42, "highest_NQR_line_MHz": 0.733}, "Ce": {"Vzz_1e21_V_per_m2": -12.9, "asymmetry": 0.0}, "N": {"Vzz_1e21_V_per_m2": 0.67, "asymmetry": 0.18, "Vzz_axis": "at right angles to c (towards a neighbouring Ca)", "isotope": "14N", "quadrupole_coupling_size_MHz": 0.333, "highest_NQR_line_MHz": 0.264}}}, "ground_state": {"method": "r²SCAN", "program": "dft", "energy_above_hull_meV_per_atom": 0, "magnetic_order": "none"}, "notes_on_the_results": {"notes": ["By Löwdin's projections, N's p orbital along the axis of Vzz holds 1.40 electrons, and the two across it 1.37 each on average. These counts move charge from anions to cations, so they compare only between sites with like neighbours, and to about 0.03 electron. In our tests an imbalance of under 0.2 electron followed the gradient poorly."]}, "run_times": {"this_property": ["r²SCAN single point with electric field gradients (8 atoms, 288 k-points): 22 s on 4 vCPUs (Intel Xeon).", "r²SCAN single point (8 atoms, 288 k-points): 21 s on 4 vCPUs (Intel Xeon).", "Together these used 2.9 vCPU-minutes."]}}